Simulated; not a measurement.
{"formula": "Ba2Ca(BO3)2", "space_group": "C2/m", "property": "point defect", "of": {"defect": "O vacancy", "site": ["O", "8j", 0.0176, 0.2805, 0.2733]}, "method": {"name": "DD-RSH-CAM supercell at one k-point, with the atoms held where r²SCAN left them after a search in PBEsol, and corrected for its size", "program": "VASP 6.6.1, with our DFT code for the band gap and the permittivities, and pydefect 0.10.1 for the correction", "known_error": "Seven anion vacancies' levels were 0.2 eV from measured ones on average."}, "notes": ["In our tests on nine oxides of Zn, Cd or main-group metals, DD-RSH-CAM's gap was always wider than the measured one, by 0.7 eV on average. So this gap may be too wide, and levels may lie nearer one edge or both than is given.", "The remaining notes are on the crystal's structure and ground state.", "The gap in r²SCAN is typically 20 to 30% too narrow, by our tests."], "caution": "Some of these results are doubtful; see the notes after them.", "structure": {"cell": {"a": 9.674, "b": 5.446, "c": 6.64, "beta": 119.52}, "sites": [["Ba", "4i", 0.2115, 0, 0.6843], ["Ca", "2a", 0, 0, 0], ["B", "4i", 0.4371, 0, 0.2449], ["O", "4i", 0.2771, 0, 0.1763], ["O", "8j", 0.0176, 0.2805, 0.2733]], "relaxed_in": "r²SCAN", "starting_structure": "a measured one from the Crystallography Open Database"}, "values": {"host_band_gap_eV": 7.82, "stable_charges": [2, 1, 0, -1, -2], "transition_levels": [{"charges": "+2/+1", "above_valence_band_eV": 4.17, "below_conduction_band_eV": 3.64}, {"charges": "+1/0", "above_valence_band_eV": 4.84, "below_conduction_band_eV": 2.98}, {"charges": "0/-1", "above_valence_band_eV": 7.0, "below_conduction_band_eV": 0.82}, {"charges": "-1/-2", "above_valence_band_eV": 7.6, "below_conduction_band_eV": 0.21}]}, "ground_state": {"method": "r²SCAN", "program": "our DFT code", "energy_above_hull_meV_per_atom": 0, "magnetic_order": "none"}, "notes_on_the_results": {"notes": ["Charges from +2 to −2 were calculated, in a supercell of 66 atoms whose images lie 9.7 Å apart. There, at one mean-value k-point, away from Γ, VASP relaxed ten defect structures with PBEsol, and then, with r²SCAN, the best at each charge that the defect held. A relaxation stops, often at its first step in the second functional, once it is predicted to gain under 4 meV more in the first or 8 meV in the second, and that gain is counted. One that runs out of steps may have up to 50 meV left. The size correction (after Kumagai and Oba) uses a static permittivity of 10.9 to 13.0 by axis. Of two sites it is on the one that is lowest at a charge of +2, by 0.08 eV in PBEsol. Its other charges were started only there, and on another site its levels may differ.", "VASP then ran DD-RSH-CAM on five of the defect's structures and on the perfect cell, with the atoms held. Those are the states that were stable in r²SCAN or might become so, and the hybrid hasn't tested any other charge. The valence-band top is the perfect cell's highest level, moved by r²SCAN's step from its k-point to the true top, and the gap of 7.8 eV is DD-RSH-CAM's by our DFT code. DD-RSH-CAM's share of exact exchange falls from 100% at short range to 31% at long range, which is the inverse of the crystal's electronic permittivity, and is half way between at 0.3 Å.", "As the Fermi level rises through the gap, the defect's charge goes from +2 to +1, then 0, then −1, then −2. (+2/+1) lies 4.17 eV above the valence-band top and 3.64 eV below the conduction-band bottom. (+1/0) lies 4.84 eV above the valence-band top and 2.98 eV below the conduction-band bottom. (0/−1) lies 7.00 eV above the valence-band top and 0.82 eV below the conduction-band bottom. (−1/−2) lies 7.60 eV above the valence-band top and 0.21 eV below the conduction-band bottom.", "Counting from the valence-band top, the study from r²SCAN's energies, in HSE06's gap of 5.9 eV, has (+2/+1) at 2.77 eV; (+1/0) at 3.35 eV; (0/−1) at 5.51 eV. That puts (+2/+1) 3.12 eV, (+1/0) 2.54 eV and (0/−1) 0.39 eV below HSE06's conduction-band bottom.", "At a charge of +2, its nearest B (at first 1.39 Å away) moves about 0.45 Å outwards. At a charge of +1, with one unpaired electron and 83% of the atoms' spin on one B and two O, one O atom nearby moves 2.4 Å, into the empty site (so that the vacancy is then on that atom's site), and then has 1 B at 1.33 Å. At a charge of 0, its nearest B (at first 1.39 Å away) moves about 0.1 Å inwards. At a charge of −1, with one unpaired electron and 77% of the atoms' spin on four Ba, one B and one O, its nearest B (at first 1.39 Å away) moves about 0.05 Å inwards. At a charge of −2, its nearest B (at first 1.39 Å away) moves about 0.05 Å inwards.", "At a charge of +1, DD-RSH-CAM leaves a force of 1.4 eV/Å, net of any in the perfect cell, on an atom, so that state might gain up to some tenths of an eV by relaxing.", "That near the conduction-band bottom, and at so high a charge, (−1/−2) may not lie in the gap at all, given the error of the correction for the cell's size.", "At a charge of +1 the vacancy has moved from the site that is named to a neighbouring one, which may be of another kind. Only the nearest neighbours are listed, so longer bonds may be left out."]}, "run_times": {"this_property": ["Our DFT code, r²SCAN DFPT permittivity and Born charges with their ground state (11 atoms, 60 k-points, further k-points of its own for the field's response): 9 s on 16 vCPUs (AMD EPYC).", "Our DFT code, RPA@r²SCAN dielectric matrix at one q-point with its ground state (11 atoms, 4 k-points, 635 empty bands, 150 eV screening cutoff): 15 s on 16 vCPUs (AMD EPYC).", "Our DFT code, DD-RSH-CAM single point (11 atoms, 36 k-points): 24 s on 16 vCPUs (AMD EPYC).", "Our DFT code, r²SCAN single point (11 atoms, 60 k-points): 13 s on 4 vCPUs (AMD EPYC).", "Our DFT code, HSE06 single point (11 atoms, 36 k-points): 19 s on 16 vCPUs (AMD EPYC).", "Our DFT code, r²SCAN single point with band energies (11 atoms, 135 k-points, bands at 4 k-points): 17 s on 4 vCPUs (AMD EPYC).", "Our DFT code, r²SCAN DFPT Γ-point phonons, permittivity and Born charges with their ground state (11 atoms, 60 k-points, further k-points of its own for the field's response): 18 s on 16 vCPUs (AMD EPYC).", "pydefect, finite-size charge corrections, 18 runs: 2 to 4 s each on 4 vCPUs (AMD EPYC), summing to 44 s.", "Its runs, timed or not, include those on the perfect crystal, and the semilocal search for the defect's structures."]}}